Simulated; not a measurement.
{"formula": "Yb2Ni12P7", "space_group": "P-6", "property": "sound speeds, the Debye temperature, and rough estimates of the thermal conductivity", "method": {"name": "Christoffel's equation for sound, starting from the crystal as relaxed in RPBE", "program": "dft", "run_in": "RPBE", "by_quantity": ["Debye temperature, longitudinal speed of sound, transverse speed of sound: RPBE, from the elastic constants"], "in_general": "The elastic constants, from strained cells in the ground state's own method, give the speeds and the Debye temperature. Cahill's model gives the conductivity of a glass, and Slack's formula a rough one for the crystal, with no scattering calculated and the anharmonicity guessed from Poisson's ratio. In our test on 51 measured crystals, with r²SCAN's elastic constants, Slack's was typically off by a factor of 2.6, either way. The ground state's own program gives the stresses. Our own scripts fit the elastic constants to them, and apply the published formulas."}, "values": {"longitudinal_sound_speed_of_a_polycrystal_in_km/s": 5.4, "shear_sound_speed_of_a_polycrystal_in_km/s": 2.75, "Debye_mean_of_the_sound_speeds_in_km/s": 3.08, "highest_sound_speed_in_any_direction_in_km/s": 5.63, "lowest_sound_speed_in_any_direction_in_km/s": 2.57, "acoustic_impedance_of_a_polycrystal_in_MRayl": 42.6, "Debye_temperature_from_the_elastic_constants_in_K": 392, "least_lattice_thermal_conductivity_at_300_K_by_Cahill's_model_in_W/(m_K)": 0.98, "lattice_thermal_conductivity_at_300_K_by_Slack's_formula_in_W/(m_K)": null}, "structure": {"cell": {"a": 9.137, "c": 3.694}, "sites": [["Yb", "1a", 0, 0, 0], ["Yb", "1d", "1/3", "2/3", 0.5], ["Ni", "3j", 0.098, 0.3921, 0], ["Ni", "3j", 0.3924, 0.2141, 0], ["Ni", "3k", 0.0489, 0.7633, 0.5], ["Ni", "3k", 0.5437, 0.1198, 0.5], ["P", "1e", "2/3", "1/3", 0], ["P", "3j", 0.0774, 0.6292, 0], ["P", "3k", 0.2605, 0.0399, 0.5]], "relaxed_in": "RPBE", "starting_structure": "a calculated one from the Materials Project"}, "notes_on_the_results": {"notes": ["Sound, from the elastic constants by the DFT code's RPBE: in a polycrystal 5.40 km/s lengthwise and 2.75 in shear, from a bulk modulus of 150 GPa, a shear modulus of 59.6 GPa and a density of 7.88 g/cm³. Its acoustic impedance is 42.6 MRayl.", "The three waves' speeds in km/s are 5.63, 2.91 and 2.57 along a; 5.19, 2.57 and 2.57 along c. Over all directions they range from 2.57 to 5.63.", "Debye temperature: 392 K, from a mean speed of 3.08 km/s, which is over the single crystal's directions and weights the slowest waves most.", "Cahill's model gives 0.98 W/(m K) at 300 K for the conductivity that its lattice would have as a glass, which is roughly the least that it could have.", "In RPBE it is a metal, whose electrons carry and scatter heat, so Slack's estimate is left out."]}, "run_times": {"this_calculation": ["RPBE relaxation in a fixed cell for the elastic constants, 4 runs (21 atoms, 1,152 k-points, 5 steps): 6.6 to 63 min each on 16 vCPUs, summing to 2.0 h."]}}